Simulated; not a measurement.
{"material": "amorphous As₁₈Ge₉Te₇₃", "family": "selector and phase-change alloys", "design": {"base": "Te", "second": "As", "second_percent": 18, "third": "Ge", "third_percent": 9, "fourth": null, "fourth_percent": 0}, "nominal_atomic_percent": {"As": 18.0, "Ge": 9.0, "Te": 73.0}, "method": "One cell of this glass, which learned potentials quenched from the melt and DFT then relaxed. One cell's values scatter about the glass's. The melts were cooled under a load, which was chosen to bring six trial glasses near their measured densities. So fast a quench leaves more disorder than a real glass has, and the composition may really crystallise or unmix. VASP then calculated the cells in r²SCAN+rVV10 at one k-point, without spin. A cell counts as relaxed if no force is over 0.15 eV/Å. A learned potential proposes how the ions follow a strain or a field, and directions in which it slides are pinned. That can leave one cell's modulus a fifth too high. The moduli are Voigt's averages, an upper bound. Neighbours are counted within 0.4 Å of the sum of their covalent radii but not across four-membered rings, and their means are over the atoms. The mean bond length averages each kind of bond's median. The formation energy is from the elements' crystals and molecules, whose runs had their own cutoff and k-meshes, with no correction. The electrons' responses are plain r²SCAN's. The spectrum is of independent electrons on a finer mesh, with the empty bands raised by HSE06's shift. Tauc's line is fitted where α is 100,000 to 400,000 per cm. The index is at 1550 nm, from that spectrum alone. The index leaves out the defects' absorption, below the Tauc gap or under 0.25 eV in r²SCAN. A nearly gapless cell's index can be a fifth from the others'.", "check_against_measurements": {"summary": "Against measurements on chalcogenide films and glasses, this method's mean error, and its root-mean-square error in a change, were: density 3% low and 4% (32 cases, and 1 with no value); Young's modulus 14% low and 20% (32 cases); index 7% high and 11% (18 cases); dielectric constant κ 4% high and 24% (8 cases, and 2 with no value); Tauc gap 22% low and 29% (27 cases). Over amorphous materials of all sorts, they were 1% high and 2% for 50 bond lengths, and 1% high and 13% for 53 coordination numbers. Between like materials the Tauc gap did no better than predicting no change. There were too few cases to judge dielectric constant κ. No formation energy or thermal conductivity was compared.", "properties": {"density": {"bar": "met", "least_change_taken_as_resolved": "10%"}, "Young's modulus": {"bar": "missed, with an error in a change of 20%, against a bar of 13% and 44% for predicting no change", "least_change_taken_as_resolved": "22%"}, "refractive index": {"bar": "missed, with an error in a change of 11%, against a bar of 3.5% and 22% for predicting no change", "least_change_taken_as_resolved": "13%"}, "mean bond length": {"bar": "missed, with an error in a change of 2.7% among films, against a bar of 2% and 22% for predicting no change", "least_change_taken_as_resolved": "4%"}, "mean coordination number": {"bar": "missed, with an error in a change of 13% (15% among films), against a bar of 10% and 69% for predicting no change", "least_change_taken_as_resolved": "17%"}}, "failed": {"Tauc gap, between like materials": "an error in a change of 29%, against a bar of 9% and 24% for predicting no change"}}, "atoms_in_the_cell": {"As": 18, "Ge": 9, "Te": 73}, "density_g_per_cm3": 5.507, "youngs_modulus_gpa": 19.473, "mean_coordination": 2.44, "mean_bond_length_angstrom": 2.699, "formation_energy_ev_per_atom": 0.097, "bulk_modulus_gpa": 15.857, "shear_modulus_gpa": 7.517, "failures": [], "structure_from_the_learned_potential": {"cubic_cell_side_angstrom": 14.915, "positions_angstrom": {"As": [[9.858, 12.959, 2.762], [7.532, 7.167, 0.049], [8.65, 7.937, 7.239], [2.473, 3.722, 2.94], [12.259, 14.777, 12.354], [2.289, 11.924, 1.268], [12.203, 6.719, 14.165], [13.452, 5.836, 8.915], [10.403, 13.721, 13.724], [7.688, 11.292, 14.102], [1.617, 5.096, 9.433], [9.434, 10.907, 9.729], [4.866, 11.256, 7.29], [3.615, 1.551, 10.515], [11.028, 8.671, 7.502], [8.614, 14.386, 7.997], [5.075, 7.021, 9.332], [0.887, 6.483, 11.423]], "Ge": [[14.116, 10.25, 14.436], [8.647, 8.673, 1.633], [3.972, 4.568, 1.208], [2.571, 8.568, 2.061], [1.659, 2.506, 13.388], [13.972, 1.739, 0.924], [2.293, 1.295, 2.39], [11.765, 5.326, 10.588], [5.765, 3.453, 13.386]], "Te": [[12.003, 6.368, 6.846], [0.412, 2.873, 10.19], [4.943, 10.7, 11.136], [10.705, 2.99, 10.044], [13.98, 4.723, 3.891], [0.624, 14.438, 9.447], [14.695, 7.674, 14.576], [7.615, 8.876, 12.934], [5.293, 12.265, 13.37], [8.094, 7.875, 4.042], [2.766, 9.8, 14.666], [12.972, 0.008, 7.702], [2.627, 14.276, 11.487], [7.342, 9.525, 8.914], [9.717, 4.177, 4.198], [3.406, 10.679, 3.359], [4.127, 4.622, 10.085], [0.408, 11.126, 12.298], [11.187, 9.217, 1.444], [11.589, 10.509, 13.775], [12.867, 12.098, 11.394], [8.752, 5.774, 8.758], [2.216, 14.735, 6.136], [13.271, 4.827, 12.663], [7.011, 10.667, 1.633], [8.7, 0.869, 13.748], [14.614, 11.658, 1.645], [11.594, 5.368, 1.493], [4.91, 12.894, 9.306], [10.146, 12.091, 7.365], [2.555, 2.954, 6.487], [3.661, 8.042, 5.783], [2.955, 0.648, 14.904], [8.194, 3.273, 6.535], [11.183, 9.25, 4.874], [7.419, 1.948, 9.146], [5.569, 1.11, 12.209], [7.452, 5.353, 2.965], [5.017, 0.966, 8.133], [4.518, 3.587, 4.669], [11.613, 14.123, 1.121], [4.579, 6.903, 2.251], [5.655, 6.403, 6.799], [2.908, 8.163, 11.596], [9.675, 0.812, 5.891], [2.96, 8.42, 8.666], [11.565, 13.624, 4.629], [12.332, 2.684, 4.885], [7.43, 4.94, 12.087], [0.744, 11.762, 8.754], [0.337, 8.53, 5.561], [6.873, 14.229, 0.619], [0.428, 3.892, 0.476], [10.051, 7.271, 10.817], [6.144, 3.065, 1.065], [14.169, 8.067, 10.082], [13.776, 2.655, 7.417], [9.223, 5.247, 14.264], [2.21, 11.724, 6.381], [14.504, 0.115, 13.82], [0.72, 5.136, 6.075], [6.26, 12.872, 5.726], [8.036, 14.851, 3.071], [11.44, 2.315, 1.199], [14.812, 0.577, 3.081], [8.436, 12.973, 10.953], [3.786, 14.628, 3.835], [10.765, 14.419, 9.609], [0.147, 7.814, 2.82], [3.475, 4.77, 13.521], [10.964, 2.487, 12.797], [8.411, 11.111, 5.324], [13.49, 10.728, 5.391]]}}, "structure_relaxed_by_dft": {"cubic_cell_side_angstrom": 15.055, "positions_angstrom": {"As": [[9.719, 13.358, 2.907], [7.569, 7.378, 14.811], [8.636, 7.812, 7.304], [2.185, 3.763, 2.775], [12.224, 0.362, 12.574], [2.511, 11.888, 1.224], [12.266, 7.124, 14.422], [13.928, 6.241, 8.984], [10.47, 14.059, 13.821], [8.022, 11.569, 14.446], [1.461, 5.214, 9.594], [9.216, 11.07, 9.713], [4.7, 10.97, 7.324], [3.412, 1.605, 10.727], [10.961, 8.812, 7.393], [8.463, 14.526, 8.239], [5.014, 7.023, 9.467], [0.832, 6.511, 11.743]], "Ge": [[14.32, 10.552, 14.467], [8.848, 8.504, 1.534], [4.044, 4.513, 1.345], [2.646, 8.297, 1.984], [1.566, 2.465, 13.643], [13.945, 1.76, 1.14], [2.154, 1.286, 2.5], [12.273, 5.471, 10.601], [5.665, 3.409, 13.533]], "Te": [[12.289, 6.597, 6.981], [0.441, 2.829, 9.983], [5.481, 10.639, 11.438], [10.995, 3.241, 10.113], [14.086, 5.043, 3.953], [0.421, 14.391, 9.392], [14.779, 7.939, 14.76], [8.274, 9.276, 13.088], [5.655, 12.705, 14.004], [8.267, 7.687, 3.938], [2.76, 9.804, 14.658], [12.687, 0.282, 7.807], [2.268, 14.432, 11.576], [7.261, 9.49, 8.868], [10.167, 4.737, 4.81], [3.558, 10.481, 3.231], [4.076, 4.679, 10.332], [0.837, 11.116, 12.473], [11.384, 9.069, 1.173], [11.985, 10.781, 13.299], [13.418, 12.262, 11.363], [8.996, 5.938, 9.096], [2.226, 14.619, 6.164], [13.83, 5.019, 12.69], [7.324, 10.584, 1.701], [8.66, 0.93, 14.046], [14.93, 11.94, 1.55], [11.717, 5.514, 1.466], [3.976, 12.104, 9.604], [10.006, 12.158, 7.393], [2.75, 2.915, 6.802], [4.002, 7.507, 5.588], [2.846, 0.631, 0.108], [8.523, 3.291, 6.764], [11.149, 9.276, 4.774], [7.235, 1.839, 9.197], [5.327, 1.043, 12.452], [7.55, 5.215, 2.711], [4.718, 0.863, 8.453], [4.808, 3.373, 5.043], [11.58, 14.211, 1.159], [5.012, 6.743, 2.315], [5.908, 5.611, 6.331], [4.264, 8.157, 11.741], [9.95, 0.772, 5.937], [2.987, 8.058, 8.183], [11.683, 13.771, 4.62], [12.34, 2.953, 4.812], [7.291, 4.825, 12.056], [0.35, 11.829, 8.43], [0.274, 8.782, 5.629], [7.016, 14.426, 0.691], [0.461, 3.898, 0.702], [10.576, 7.457, 10.841], [6.107, 2.93, 1.069], [14.536, 8.341, 10.44], [13.873, 2.887, 7.429], [9.11, 5.372, 14.065], [2.178, 11.718, 6.156], [14.446, 0.305, 14.04], [0.816, 5.007, 6.139], [6.081, 12.94, 6.147], [8.214, 0.324, 3.707], [11.484, 2.641, 1.137], [14.808, 0.616, 3.333], [7.952, 13.168, 10.692], [3.808, 14.858, 3.892], [10.641, 14.684, 9.755], [0.057, 8.132, 2.859], [3.432, 4.805, 13.846], [11.119, 2.763, 12.88], [8.215, 11.364, 5.365], [13.399, 10.813, 5.343]]}}, "run_times": ["melt and quench on a learned NEP in LAMMPS, and an anneal on PET-MAD-S 1.6, 6 runs (100 atoms): 791 to 988 s each on 4 vCPUs (AMD EPYC).", "r²SCAN+rVV10 relaxation in VASP, 6 runs (100 atoms): 1,213 to 2,040 s each on 16 vCPUs (AMD EPYC, Intel Xeon).", "r²SCAN response to a field in VASP (100 atoms): 2,046 s on 16 vCPUs (Intel Xeon).", "r²SCAN+rVV10 force constants in VASP (100 atoms): 741 s on 16 vCPUs (Intel Xeon).", "r²SCAN+rVV10 elastic constants in VASP, 6 runs (100 atoms): 768 to 2,033 s each on 16 vCPUs (AMD EPYC, Intel Xeon).", "HSE06 levels in VASP, 4 runs (100 atoms): 177 to 304 s each on 16 vCPUs (AMD EPYC, Intel Xeon).", "r²SCAN optical spectrum in VASP, 4 runs (100 atoms): 569 to 805 s each on 16 vCPUs (AMD EPYC, Intel Xeon).", "r²SCAN response to a field in VASP, with no result, 3 runs: 109 to 120 s each on 16 vCPUs (AMD EPYC, Intel Xeon)."]}